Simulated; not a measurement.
{"film": "amorphous In–Ga–Zn oxide (In:Ga:Zn = 1:4:1)", "defect": "an oxygen vacancy", "method": "Plane-wave PAW DFT in VASP 6.6.1, with the potentials In_d, Ga_d_GW, Zn, O and H, at 450 eV, in a periodic amorphous cell of about 72 metal atoms, made self-consistent at the one k-point (¼, ¼, ¼). Each run begins with a rough one in PBEsol, which in a charged cell gives a BRMIX warning, as it starts from neutral atoms. Every run is a single point at a structure that r²SCAN relaxed in our DFT code, in a cell that a learned potential had quenched. A defect's structure is a minimum from a search about one site. It needn't be the lowest there, nor its charge the stable one. The cell has one defect for about 100 O, and a uniform background cancels any charge. Its O are matched to the perfect film's by the least movement, which also names any vacant site, and a distance from the defect is from the nearest of that site and its H. r²SCAN and LAK are meta-GGAs, and HSE06 is a screened hybrid. A quadrupole coupling, as NMR sees it, is C_Q = eQV_zz/h, where V_zz is the largest principal value in size of the electric field gradient at the nucleus, with the atoms at rest and no spin. η is that tensor's asymmetry, from 0 to 1, and near 1 the sign of C_Q means little. Q is 2.85783 for ²H, −25.58 for ¹⁷O, 772 for ¹¹⁵In, 107 for ⁷¹Ga and 122 for ⁶⁷Zn, in mb (Pyykkö, Mol. Phys. 116, 1328, 2018), the last good to 8%. The cores are frozen, so their polarisation is left out. The atoms described are any H, any hydroxyl's O, the nearest metal to any H on metal and, where electrons are trapped, the nearby metal or pair of metals whose spheres gain most s electrons in r²SCAN. Beside an H, those must also match the metals that hold the electrons in our DFT code. If that leaves no O or no metal, the most changed one is added, which is that within 4 Å whose 1s level the defect moves most, up or down. In, Ga and Zn count as bonded to O within 2.65, 2.35 and 2.5 Å, and to H within 2.45, 2.2 and 2.25, and H to O within 1.3.", "film's_making": "The film is modelled by 8 cubic, periodic and stoichiometric cells of 174 atoms, with no surface and no hydrogen of their own. A learned potential cooled each from a melt, at 10 K/ps from 1,900 to 700 K, at no pressure. r²SCAN relaxed the cells to zero pressure, though a cube keeps a shear stress of about 1 GPa, and aged them: it put a vacancy (neutral, and +2) or a proton at each O, or a hydride beside each metal atom, relaxed, undid that and relaxed again, and kept any form that was over 0.04 eV lower with no O–O or metal–metal bond. A wider search can still find lower ones. A sputtered or ALD film isn't made so, and its structure may differ.", "known_errors": "Against PySCF's r²SCAN with all electrons in 11 small molecules, the gradients at In, Ga and Zn were on average 10 to 12% too small with the usual potentials, and 2 to 4% with semicore ones, which free the next s and p shells. With either they were about 4% too small at O, and 3% too large at H. In four cells of amorphous InGaZnO₄, semicore potentials raised In's by 10%, Ga's by 9% and Zn's by 4%. No value here is corrected for that. In five defects' cells with the usual potentials, a cutoff of 600 eV or four k-points moved an element's in r²SCAN by under 1% on average. No larger cell was tried, and no second code has repeated a film.", "lab_check": "Against seven measured couplings of Zn, Ga and O in crystalline oxides and hydroxides, r²SCAN's median miss was 20%, which misses our bar of 15%, LAK's 20% and HSE06's 18%. r²SCAN's were 20 to 26% too small at three Ga, 43% at the one Zn, and up to 17% too large at three O. With semicore potentials, which we tried afterwards, its median miss was 18%. We found none at In or H, or in a film.", "series": "Quadrupole couplings: oxygen vacancies in amorphous In–Ga–Zn oxide (In:Ga:Zn = 1:4:1)", "cell": {"name": "cell 1, site 95", "atoms_with_no_defect": "In12 Ga48 Zn12 O102", "side_Å": 12.91, "film's_density_g/cm³": 5.53}, "charge": "0", "metals_about_the_vacant_site_in_the_perfect_film": "Ga3", "atoms_within_4_Å_of_the_defect_or_described_below,_by_their_numbers_in_this_cell,_xyz_in_Å": "the vacant site: 0.00 0.00 0.00; Ga 50: 0.51 -0.07 -1.33; Ga 44: -1.07 1.20 0.16; Ga 18: 1.47 -0.17 1.52; O 152: 1.97 -0.80 -0.08; O 167: -0.06 -1.87 -1.59; O 149: 1.67 1.75 1.18; O 166: -0.94 1.59 2.08; Ga 37: -0.59 -2.77 -0.07; O 89: -2.80 0.58 -0.03; O 150: 1.89 1.38 -1.80; O 122: 0.28 -0.90 2.81; O 154: -1.92 -2.20 1.05; O 136: -0.12 0.41 -3.15; O 111: -1.12 3.02 -0.20; Ga 29: 2.18 2.60 -0.46; O 102: 0.86 -3.32 0.97; Ga 27: 0.62 2.49 2.52; Ga 53: 3.36 -1.90 -0.63; Ga 15: -1.86 -0.16 -3.46; O 88: 2.81 -0.48 2.79; In 9: -1.70 -1.85 3.11", "nuclei": [{"nucleus": "¹⁷O of atom 111", "is": "the most changed O within 4 Å", "neighbours_(and_how_many_O_each_metal_has)": "Ga at 1.85 Å (3 O), Zn at 1.95 Å (4 O), In at 2.06 Å (6 O)", "from_the_defect_Å": 3.23, "in_the_perfect_film": "Ga at 1.85 Å (4 O), Zn at 2.01 Å (4 O), In at 2.13 Å (6 O), Zn at 2.28 Å (4 O)", "moved_from_there_Å": 0.26, "in_the_perfect_film_in_r²SCAN": {"C_Q_MHz": -3.11, "η": 0.89}, "C_Q_MHz": {"r²SCAN": 5.2, "LAK": 4.83, "HSE06": 5.39}, "η": {"r²SCAN": 0.63, "LAK": 0.65, "HSE06": 0.63}}, {"nucleus": "⁷¹Ga of atom 50", "is": "a metal with a share of the trapped electrons", "neighbours": "O at 1.91, 1.99, 2.05 and 2.06 Å; nearest metal Ga at 2.51 Å", "from_the_defect_Å": 1.42, "in_the_perfect_film": "O at 1.91, 1.93, 1.94, 1.98, 2.08 and 2.16 Å; nearest metal Ga at 2.89 Å", "moved_from_there_Å": 0.61, "s_electrons_gained_in_r²SCAN": 0.11, "in_the_perfect_film_in_r²SCAN": {"C_Q_MHz": -9.3, "η": 0.53}, "C_Q_MHz": {"r²SCAN": -11.6, "LAK": -12.4, "HSE06": -12.4}, "η": {"r²SCAN": 0.6, "LAK": 0.59, "HSE06": 0.61}}, {"nucleus": "⁷¹Ga of atom 44", "is": "a metal with a share of the trapped electrons", "neighbours": "O at 1.85, 1.85 and 1.97 Å; nearest metal Ga at 2.51 Å", "from_the_defect_Å": 1.62, "in_the_perfect_film": "O at 1.80, 1.81, 1.85 and 1.90 Å; nearest metal Zn at 3.09 Å", "moved_from_there_Å": 0.31, "s_electrons_gained_in_r²SCAN": 0.09, "in_the_perfect_film_in_r²SCAN": {"C_Q_MHz": 22.6, "η": 0.17}, "C_Q_MHz": {"r²SCAN": 25.6, "LAK": 26.5, "HSE06": 26.6}, "η": {"r²SCAN": 0.68, "LAK": 0.74, "HSE06": 0.69}}], "other_atoms_within_4_Å": {"columns": "the atom (and its neighbours), its distance from the defect in Å, C_Q in MHz in the perfect film in r²SCAN, the same here in r²SCAN, LAK and HSE06, and η here in r²SCAN", "rows": ["Ga 18 (4 O, was 5 O) 2.12 24.0 -22.4 -22.6 -23.4 0.16", "O 152 (Ga3) 2.13 4.33 5.98 5.62 6.15 0.65", "O 167 (Ga2Zn) 2.45 4.93 5.03 4.75 5.22 0.42", "O 149 (Ga3) 2.69 6.45 6.58 6.30 6.72 0.36", "O 166 (Ga3) 2.79 5.24 6.10 5.78 6.23 0.16", "Ga 37 (4 O) 2.83 -20.3 -14.2 -14.3 -14.9 0.16", "O 89 (InGaZn) 2.86 4.00 4.05 3.80 4.18 0.40", "O 150 (Ga3) 2.96 -4.54 4.98 4.70 5.14 0.54", "O 122 (InGa2) 2.96 4.22 5.91 5.62 6.07 0.55", "O 154 (InGaZn) 3.10 5.19 5.20 4.84 5.37 0.38", "O 136 (Ga3) 3.18 6.16 5.44 5.09 5.67 0.40", "Ga 29 (4 O) 3.42 13.7 -13.7 -13.8 -14.4 0.44", "O 102 (Ga3) 3.56 4.60 5.90 5.58 6.07 0.26", "Ga 27 (4 O) 3.60 8.3 -17.0 -17.0 -17.8 0.63", "Ga 53 (5 O, was 4 O) 3.91 16.4 16.6 16.9 17.1 0.55", "Ga 15 (4 O) 3.93 -15.6 16.9 16.8 17.4 0.61", "O 88 (InGa3) 3.99 2.24 2.51 2.38 2.60 0.62", "In 9 (5 O) 4.00 -243 -276 -274 -294 0.70"]}, "run_times": ["r²SCAN ground state, with core levels and field gradients, in VASP, 2 runs (173 to 174 atoms): 453 to 592 s each on 16 vCPUs (AMD EPYC, Intel Xeon).", "LAK ground state, with core levels and field gradients, in VASP (173 atoms): 651 s on 16 vCPUs (AMD EPYC).", "HSE06 ground state, with core levels and field gradients, in VASP (173 atoms): 2,614 s on 16 vCPUs (AMD EPYC)."]}